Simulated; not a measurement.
{"formula": "CsLuW2O8", "space_group": "P2/c", "property": "large polarons", "method": {"name": "r²SCAN, by Fröhlich's model and Feynman's solution of it, from the band masses, the Born charges and the vibrations at Γ", "program": "dft", "known_error": "In our tests on six simple semiconductors and halides, the electrons' coupling lay within 20% of the value that follows from measurements in five (listed by Devreese, arXiv:cond-mat/0004497) and was half of it in CuCl (whose measured phonon we took from memory), and holes, edges of d or f bands and compounds of Pb, Bi or Po weren't tested."}, "notes": ["Spin–orbit coupling is left out. Where an edge is made of the levels of W, other than s levels, it can change that carrier's mass severalfold, and the other values change with the mass.", "r²SCAN puts lutetium's filled 4f level too high, which may make the holes too heavy. In our tests on 66 wide-gap oxides of Lu, their conductivity mass in r²SCAN was typically 1.5 times that on HSE06's bands, and in 20 it was over twice that.", "Masses are in electron masses, at the polar phonons' energy from each band edge, and α is the Fröhlich coupling. The model leaves out short-range forces, which can trap a carrier whatever its α.", "Here k is in the reciprocal vectors of the cell that is given.", "The remaining notes are on the crystal's structure and ground state.", "In a wide-gap oxide of Ti, V, Nb, Ta, Mo or W, the gap in r²SCAN is typically 0 to 15% below the measured edge of absorption, by our tests."], "caution": "Some of these results are doubtful; see the notes after them.", "structure": {"cell": {"a": 9.58, "b": 5.103, "c": 7.36, "beta": 95.17}, "sites": [["Cs", "2e", 0, 0.0868, 0.25], ["Lu", "2f", 0.5, 0.0211, 0.25], ["W", "4g", 0.3121, 0.482, 0.4987], ["O", "4g", 0.145, 0.3913, 0.9573], ["O", "4g", 0.2959, 0.183, 0.6224], ["O", "4g", 0.3346, 0.3442, 0.2662], ["O", "4g", 0.4496, 0.2535, 0.9754]], "relaxed_in": "r²SCAN", "starting_structure": "a measured one from the Crystallography Open Database"}, "values": {"electron_frohlich_coupling": 8.23, "electron_polaron_binding_meV": null, "electron_polaron_mass_m_e": null, "hole_frohlich_coupling": 15.3, "hole_polaron_binding_meV": null, "hole_polaron_mass_m_e": null, "mean_longitudinal_polar_phonon_meV": 47}, "ground_state": {"method": "r²SCAN", "program": "dft", "energy_above_hull_meV_per_atom": 0, "magnetic_order": "none"}, "notes_on_the_results": {"notes": ["ε∞ is 3.70 and ε₀ is 15.5, and 1/ε∞ − 1/ε₀, as a mean over directions, is 0.199. The longitudinal polar modes that screen most lie between 14 and 108 meV. One mean stands for them only roughly.", "Electrons, at Γ: the conductivity mass is 4.5, and α uses ⟨√m⟩² = 5.1. Summed over the polar modes, α is 8.23, and with a mean phonon of 47 meV the length √(ħ/2mω) is 4.0 Å. The polaron is bound by 472 meV, and its mass is 200. By direction and band, the masses run from about 3.6 to 13 or more, so one mass stands for them only roughly. The polaron's binding and mass count as no value, since so strongly coupled a carrier may well trap itself and hop, which a large polaron's model doesn't describe.", "Holes, at the zone-boundary point k = (0.5, 0, 0): the conductivity mass is 13, and α uses ⟨√m⟩² = 17. Summed over the polar modes, α is 15.26, and with a mean phonon of 44 meV the length √(ħ/2mω) is 2.3 Å. The polaron is bound by 1220 meV, and its mass is 59000. With the band's anisotropy, the coupling is taken to add to the polaron's mass as α = 22.57 would in a round band. By direction and band, the masses run from about 5.9 to 220 or more, so one mass stands for them only roughly. The polaron's binding and mass count as no value, since so strongly coupled a carrier may well trap itself and hop, which a large polaron's model doesn't describe."]}, "run_times": {"this_property": ["r²SCAN DFPT Γ-point phonons, permittivity and Born charges with their ground state (24 atoms, 32 k-points, further k-points of its own for the field's response): 63 s on 16 vCPUs (AMD EPYC).", "r²SCAN single point with band energies, 2 runs (24 atoms, 32 k-points, bands at 105 k-points): 14 to 19 s each on 16 vCPUs (AMD EPYC).", "Together these used 26 vCPU-minutes."]}}